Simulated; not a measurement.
{"title": "Co-reactant's ligand exchange, on α-cristobalite SiO₂(101) with 4.9 single silanols per nm²: first MgCp₂ binds at O–H and loses Cp as CpH; and in this step H₂O₂ replaces the grafted group's Cp with OOH, releasing CpH", "sort": "co-reactant's ligand exchange", "process": "Steps of this sort occur in a co-reactant's half-cycle of atomic layer deposition. These molecules and this surface are one of many combinations that were calculated for comparison, and need not be a working process.", "equation": "O–Mg(C₅H₅)* + H₂O₂ → O–Mg(OOH)* + CpH", "notation": "A star marks what is bound to the surface. The atoms before a grafted atom count the surface's hydrogens that its ligands have taken, and it may be bonded to more. Cp is cyclopentadienyl.", "surface": "α-cristobalite SiO₂(101) with 4.9 single silanols per nm², carrying the product of O–H* + MgCp₂ → O–Mg(C₅H₅)* + CpH. Its Mg atom is bonded to one O and one OH of the face's own", "molecules": ["MgCp₂, bis(cyclopentadienyl)magnesium", "H₂O₂, hydrogen peroxide", "CpH, cyclopentadiene"], "series": [{"series": "on α-cristobalite SiO₂(101) with 4.9 single silanols per nm²: first M(C₅H₅)₂ binds at O–H and loses Cp as CpH; and in this step H₂O₂ replaces the grafted group's Cp with OOH, releasing CpH", "what_changes": "the central atom M", "here": "Mg"}, {"series": "on α-cristobalite SiO₂(101) with 4.9 single silanols per nm²: first MgCp₂ binds at O–H and loses Cp as CpH; and in this step HY replaces the grafted group's Cp with Y, releasing CpH", "what_changes": "the molecule HY", "here": "H₂O₂"}], "method": {"slab": "The slab was cut from the bulk crystal, with two sheets of tetrahedra. Its lowest layers are held at the bulk's places, and their cut bonds are capped with H. Its top was annealed with the learned potential PET-MAD-S 1.6, and r²SCAN+rVV10 then chose among several forms. The cell has r²SCAN+rVV10's own lattice constants. For this record DFT relaxed all but the 40 held atoms of the slab's 122 (MgSi₃₂C₅H₂₀O₆₄), in a periodic cell of 12.86 by 12.86 Å at 99° (1.63 nm²) that is 27.5 Å high. Any DFT that went into making the slab beforehand, as for its lattice constants, was done in our DFT code, another plane-wave PAW code.", "dft": "Plane-wave PAW DFT in VASP 6.6.1, with a cutoff of 500 eV, the Γ point alone, Gaussian smearing of 0.01 eV and a dipole correction. Each gas is one molecule in a box, at the same cutoff. The PAW datasets are VASP's C_GW_new, H_GW, Mg, O_GW_new and Si, whose projectors are applied in real space on slabs. Structures were converged on r²SCAN+rVV10's own forces, to 0.03 eV/Å unless a doubt says otherwise, by our optimiser, in which a learned potential only chooses the next point. Each energy is then a single point from a fresh start, with its total moment held at a whole number. Where a closed shell on a slab had orbitals that polarise easily, or a narrow gap, a start with opposed moments was tried too, and a triplet if that won, if the gap was narrow or, in r²SCAN+rVV10, if one atom had filled and empty levels close together. A molecule with a small gap was tried at other total moments. Other methods began from r²SCAN+rVV10's moments, and on a slab kept an open shell's total. The lowest state is given, and that search can miss a lower one. The values in HSE06-D3(BJ), rev-vdW-DF2 and RPBE are such single points on r²SCAN+rVV10's structures, and not those methods' own minima or saddles. RPBE has no dispersion term, so can put a state that dispersion binds, as it does a large adsorbed molecule, far too high. Short launches in RPBE start each run, seed its spins, and print the charges of r²SCAN+rVV10's orbitals, which they then hold still. Their energies and forces, of which VASP can warn, aren't used.", "search": "Paths were searched with the potential PET-MAD (PET-MAD-S 1.6, learned from r²SCAN without spin), with D3(BJ) added. From 4 choices of reacting atoms it relaxed 224 poses with the bonds half made, tried to climb from 32 of them to saddles, and drove the bonds from 20 other starts, and found 37 paths, repeats included. The choices were of these sorts: at the grafted Mg, with the molecule's hydrogen going straight to the C₅H₅; at the grafted Mg, with the molecule's proton passed on by an OH bonded to one Mg and one Si. A second learned potential made 173 further searches for saddles and relaxed 200 poses of the adsorbed gas. The path that is given began as the second potential's proposal. 8 of the lowest paths were then tried in DFT. The record gives one that runs downhill from the gas if there is one, and otherwise the lowest, preferring those without side reactions. Each saddle has a negative curvature in DFT, and was followed down on both sides. A lower path, or another reaction altogether, may exist. Any barrier between the gas and the path's start wasn't searched for in DFT.", "clusters": "A value “on a cluster” is the slab's in HSE06-D3(BJ), plus the named method's less HSE06-D3(BJ)'s on C5H14MgO5Si2, which is cut from each structure around the reacting atoms, with H on its 6 cut bonds. A gas is its own cluster. Those runs are PySCF's, all-electron and scalar-relativistic (X2C), with density fitting and no counterpoise correction. The functionals are in x2c-TZVPPall with added diffuse functions, and the VV10 and rVV10 terms are evaluated on densities that were converged without them. Whatever the cluster leaves out, such as most of a molecule's binding by dispersion, stays the hybrid's. As a test of the cut, the change from r²SCAN+rVV10 to HSE06-D3(BJ) in the barrier differs by 0.01 eV between cluster and slab, or 3% of that value. In six other cases, ωB97M-V's values on a cluster lay a mean 0.07 eV (6%) from its values on the whole slab in our DFT code, mostly binding more, and 0.19 eV (25%) for one adsorption.", "zero_point_terms": "They are harmonic, from the vibrations of 15 atoms at and around the reacting bonds, with all the others held. Each is for r²SCAN+rVV10's own states, and needn't suit a method whose value is between others. DFT's are from central differences of 0.03 Å, which soften the turning of an X–H, so that a free H₂'s or HF's reads up to about 200i cm⁻¹. "}, "known_errors": ["This sort of step missed our check against measurements. Against 4 measured apparent activation energies, of silanes with silica's OH and of water with Al–CH₃, with zero-point terms added, r²SCAN+rVV10 was off by 0.27 eV on average (31% of their mean size), and too low in 2. On the same structures the error was 0.26 eV (30%) in HSE06-D3(BJ), 0.28 eV (33%) in rev-vdW-DF2, 0.48 eV (56%) in RPBE. Of 5 differences over 0.3 eV between those cases, r²SCAN+rVV10 had the right sign in 3, and was off by 0.45 eV (55%) on average. One reference was measured in supercritical CO₂, and one is our slope through two measured rates. No barrier of a metal precursor, or on a nitride, was checked. As a rough test of energies, one molecule's ligand exchanges in r²SCAN+rVV10 released this share of a whole cycle's measured heat, which includes the film's condensation: 72% for Al₂O₃. These checks, and any counts of repeated searches, are from calculations in our DFT code, another code. On our DFT code's structures for 81 cases, VASP's barriers and energies differed from that code's by a mean 0.016 eV in r²SCAN+rVV10 (1.4% of their mean size), by 0.009 eV or less in HSE06-D3(BJ) and RPBE (under 1%), and by 0.031 eV in rev-vdW-DF2 (3%). In the 38 quickest of 64 cases that were repeated whole, r²SCAN+rVV10's values differed by a median 0.013 eV (1%). But three of those searches ended with another path or site, and had values up to fourfold, or 1.5 eV, apart.", "In 97 random steps of this kind, searched with one potential, a second search with twice the tries found a path more than 0.1 eV lower, or one with no barrier, in 16, where barriers averaged 0.9 eV. Three slower ones hadn't ended, and neither search can find a mechanism that wasn't among its routes.", "In our DFT code, a finer k-mesh moved barriers and reaction energies by under 0.01 eV on average (under 1%), and by 0.17 eV at most.", "Energies are electronic ones, extrapolated to no smearing, with no zero-point, thermal or entropy terms and no spin–orbit coupling. They hold for this slab and coverage, and the slab's size wasn't varied for this case."], "doubts": ["Some of these results are doubtful; see the notes after them."], "reacting_bonds": {"site_and_mechanism": "at the grafted Mg, with the molecule's hydrogen going straight to the C₅H₅", "bonds_to_form": ["H125–C113", "Mg112–O123"], "bonds_to_break": ["O123–H125"], "bonds_free_to_break_or_stay": ["Mg112–C113", "Mg112–C114", "Mg112–C115", "Mg112–C116", "Mg112–C117"]}, "outcome": "One saddle was found on the path. The path's largest rise is from the path's end to the products apart.", "values": [{"quantity": "barrier", "definition": "The energy of the saddle less that of the path's start.", "eV": {"r²SCAN+rVV10": 0.44, "HSE06-D3(BJ)": 0.5, "rev-vdW-DF2": 0.32, "RPBE": 0.24, "ωB97M-V on a cluster": 0.6}, "agreement": "The slab's 3 methods with dispersion span 0.18 eV, or 41% of r²SCAN+rVV10's value.", "zero_point_term_to_add_eV": {"r²SCAN+rVV10": -0.14}}, {"quantity": "saddle's energy from the gas", "definition": "The energy of the saddle less that of the reactants apart. It's negative where the saddle lies below the gas's level.", "eV": {"r²SCAN+rVV10": -0.53, "HSE06-D3(BJ)": -0.3, "rev-vdW-DF2": -0.53, "RPBE": 0.03, "ωB97M-V on a cluster": -0.25}, "agreement": "The slab's 3 methods with dispersion agree on the sign, and span 0.23 eV, or 43% of r²SCAN+rVV10's value.", "zero_point_term_to_add_eV": {"r²SCAN+rVV10": -0.08}}, {"quantity": "reverse barrier", "definition": "The energy of the saddle less that of the path's end.", "eV": {"r²SCAN+rVV10": 0.45, "HSE06-D3(BJ)": 0.51, "rev-vdW-DF2": 0.43, "RPBE": 0.47, "ωB97M-V on a cluster": 0.72}, "agreement": "The slab's 3 methods with dispersion span 0.08 eV, or 18% of r²SCAN+rVV10's value.", "zero_point_term_to_add_eV": {"r²SCAN+rVV10": -0.12}}, {"quantity": "largest rise", "definition": "Each method's own largest rise from one state to a later one, between the reactants and the products, among the states that it calculated. In r²SCAN+rVV10 it's from the path's end to the products apart.", "eV": {"r²SCAN+rVV10": 0.74, "HSE06-D3(BJ)": 0.7, "rev-vdW-DF2": 0.66, "RPBE": 0.25, "ωB97M-V on a cluster": 0.73}, "agreement": "The slab's 3 methods with dispersion span 0.08 eV, or 11% of r²SCAN+rVV10's value.", "zero_point_term_to_add_eV": {"r²SCAN+rVV10": -0.03}}, {"quantity": "adsorption energy", "definition": "The energy of the path's start less that of the reactants apart. It's negative where the gas binds, before it reacts. Only places near the reacting sites were searched.", "eV": {"r²SCAN+rVV10": -0.97, "HSE06-D3(BJ)": -0.79, "rev-vdW-DF2": -0.85, "RPBE": -0.21, "ωB97M-V on a cluster": -0.84}, "agreement": "The slab's 3 methods with dispersion agree on the sign, and span 0.18 eV, or 19% of r²SCAN+rVV10's value. RPBE, without dispersion, has the same sign as r²SCAN+rVV10.", "zero_point_term_to_add_eV": {"r²SCAN+rVV10": 0.06}}, {"quantity": "reaction energy", "definition": "The energy of the products apart less that of the reactants apart. It's negative where the step releases energy. The surface after was relaxed from this path's end, and may not be in its lowest form.", "eV": {"r²SCAN+rVV10": -0.25, "HSE06-D3(BJ)": -0.1, "rev-vdW-DF2": -0.3, "RPBE": -0.19, "ωB97M-V on a cluster": -0.24}, "agreement": "The slab's 3 methods with dispersion agree on the sign, and span 0.20 eV, or 80% of r²SCAN+rVV10's value. RPBE, without dispersion, has the same sign as r²SCAN+rVV10.", "zero_point_term_to_add_eV": {"r²SCAN+rVV10": 0.01}}, {"quantity": "reaction energy before anything leaves", "definition": "The energy of the path's end less that of the reactants apart.", "eV": {"r²SCAN+rVV10": -0.99, "HSE06-D3(BJ)": -0.81, "rev-vdW-DF2": -0.96, "RPBE": -0.44, "ωB97M-V on a cluster": -0.96}, "agreement": "The slab's 3 methods with dispersion agree on the sign, and span 0.18 eV, or 18% of r²SCAN+rVV10's value. RPBE, without dispersion, has the same sign as r²SCAN+rVV10.", "zero_point_term_to_add_eV": {"r²SCAN+rVV10": 0.04}}, {"quantity": "desorption energy of what leaves", "definition": "The energy of the products apart less that of the path's end. It includes the surface's relaxation afterwards, and no barrier to it was searched for.", "eV": {"r²SCAN+rVV10": 0.74, "HSE06-D3(BJ)": 0.7, "rev-vdW-DF2": 0.66, "RPBE": 0.25, "ωB97M-V on a cluster": 0.73}, "agreement": "The slab's 3 methods with dispersion agree on the sign, and span 0.08 eV, or 11% of r²SCAN+rVV10's value. RPBE, without dispersion, has the same sign as r²SCAN+rVV10.", "zero_point_term_to_add_eV": {"r²SCAN+rVV10": -0.03}}], "rate_constants": {"about": "log₁₀ of rates in s⁻¹ over one saddle at one site, by harmonic transition-state theory. Each takes its method's energies, and r²SCAN+rVV10's quantum vibrations of the atoms that the zero-point terms cover, with those under 50 cm⁻¹ raised to that. The spread is that of the methods with dispersion. It isn't the whole error, since tunnelling, other paths, anharmonic motion and the other atoms' entropy are left out. None is given where a barrier is too low for the theory, or from a molecule that the method binds by under 3kT. They haven't been checked against measurements, and aren't rates of growth or etching.", "tables": [{"of": "From the gas over the saddle. It's for a free site and an ideal gas at 1 Torr, and holds while adsorbed molecules mostly desorb again. None is given where they would mostly fill the site. The products lie above this saddle, so the whole step can be far slower.", "rates": [{"celsius": 200, "log10_per_second": {"r²SCAN+rVV10": null, "HSE06-D3(BJ)": null, "rev-vdW-DF2": null, "RPBE": 1.9, "ωB97M-V on a cluster": 4.9}}, {"celsius": 300, "log10_per_second": {"r²SCAN+rVV10": null, "HSE06-D3(BJ)": 4.8, "rev-vdW-DF2": null, "RPBE": 1.9, "ωB97M-V on a cluster": 4.3}}, {"celsius": 400, "log10_per_second": {"r²SCAN+rVV10": null, "HSE06-D3(BJ)": 4.4, "rev-vdW-DF2": null, "RPBE": 1.9, "ωB97M-V on a cluster": 4.0}}]}, {"of": "From the path's start over the saddle. The molecule can desorb instead, so this doesn't rank gases by how readily they react. The products lie above this saddle, so the whole step can be far slower.", "rates": [{"celsius": 100, "log10_per_second": {"r²SCAN+rVV10": 8.6, "HSE06-D3(BJ)": 7.8, "rev-vdW-DF2": 10.1, "RPBE": 11.3, "ωB97M-V on a cluster": 6.5}, "spread_in_decades": 3.6}, {"celsius": 200, "log10_per_second": {"r²SCAN+rVV10": 9.5, "HSE06-D3(BJ)": 8.8, "rev-vdW-DF2": 10.7, "RPBE": 11.6, "ωB97M-V on a cluster": 7.8}, "spread_in_decades": 2.9}, {"celsius": 300, "log10_per_second": {"r²SCAN+rVV10": 10.0, "HSE06-D3(BJ)": 9.5, "rev-vdW-DF2": 11.0, "RPBE": null, "ωB97M-V on a cluster": 8.6}, "spread_in_decades": 2.4}, {"celsius": 400, "log10_per_second": {"r²SCAN+rVV10": 10.5, "HSE06-D3(BJ)": 10.0, "rev-vdW-DF2": 11.3, "RPBE": null, "ωB97M-V on a cluster": 9.3}, "spread_in_decades": 2.0}]}, {"of": "Backwards from the path's end over the saddle. The molecule can desorb instead, so this doesn't rank gases by how readily they react.", "rates": [{"celsius": 100, "log10_per_second": {"r²SCAN+rVV10": 7.8, "HSE06-D3(BJ)": 7.1, "rev-vdW-DF2": 8.1, "RPBE": 7.6, "ωB97M-V on a cluster": 4.3}, "spread_in_decades": 3.8}, {"celsius": 200, "log10_per_second": {"r²SCAN+rVV10": 8.8, "HSE06-D3(BJ)": 8.2, "rev-vdW-DF2": 9.0, "RPBE": 8.7, "ωB97M-V on a cluster": 6.0}, "spread_in_decades": 3.0}, {"celsius": 300, "log10_per_second": {"r²SCAN+rVV10": 9.4, "HSE06-D3(BJ)": 9.0, "rev-vdW-DF2": 9.6, "RPBE": 9.3, "ωB97M-V on a cluster": 7.1}, "spread_in_decades": 2.5}, {"celsius": 400, "log10_per_second": {"r²SCAN+rVV10": 9.9, "HSE06-D3(BJ)": 9.5, "rev-vdW-DF2": 10.0, "RPBE": 9.8, "ωB97M-V on a cluster": 7.9}, "spread_in_decades": 2.1}]}]}, "notes": ["Where two minima follow each other on the path, the saddle between them wasn't located. They can differ in conformation or in bonding.", "A separate search over sites and conformers found no product of this equation alone that lies more than 0.05 eV below this path's.", "HSE06-D3(BJ)'s exact exchange is on VASP's coarser grid (PRECFOCK = Fast). "], "states": {"about": "All of these are r²SCAN+rVV10's, unless a key names another method. An atom's number is its place in the cell, and a bonded neighbour is any atom within about 1.3 times the sum of the covalent radii, which at a saddle can be a mere contact. Energies count from the surface before the step, with any arriving gas far away. An imaginary wavenumber is from DFT's curvature along a direction that the optimiser's model gave, so its size is roughly a lower limit. Stiff vibrations are the harmonic ones above 1300 cm⁻¹, of the atoms around the reacting bonds alone. A slab's gap and edges are those of the whole thin slab at its k-points, surface states and underside included, so they aren't the material's own. Where a molecule has no bound empty level, its LUMO is a state of its box. The dipole is the whole cell's, and is positive where its positive end is on top. Bader's charges are from VASP's smooth valence density, in basins that critic2 found, and in tests lay up to 0.23 e from those of our DFT code (about 6% of Si's, and 10% of H's). Bader's charges are left out where their basins were doubtful, and on a slab with covalent bonds between like atoms, where their signs can mislead. Hirshfeld's are on another scale, and are usually several times smaller. ", "in_order": [{"state": "the surface before the step", "is": "a minimum", "lengths_Å": {"Mg112–C113": 2.34, "Mg112–C114": 2.32, "Mg112–C115": 2.32, "Mg112–C116": 2.32, "Mg112–C117": 2.34}, "bonded_neighbours_Å": {"Mg112": "O98 1.90, O104 2.09, C115 2.32, C114 2.32, C116 2.32, C113 2.34, C117 2.34", "C113": "H118 1.08, C117 1.42, C114 1.42, Mg112 2.34", "C114": "H119 1.08, C115 1.42, C113 1.42, Mg112 2.32", "C115": "H120 1.08, C116 1.42, C114 1.42, Mg112 2.32", "C116": "H121 1.08, C115 1.42, C117 1.42, Mg112 2.32", "C117": "H122 1.08, C113 1.42, C116 1.42, Mg112 2.34"}, "bader_charges_e": {"Mg112": 1.67, "C113": -0.19, "C114": -0.2, "C115": -0.16, "C116": -0.3, "C117": -0.15}, "hirshfeld_charges_e": {"Mg112": 0.51, "C113": -0.1, "C114": -0.09, "C115": -0.09, "C116": -0.09, "C117": -0.1}, "gap_eV": {"r²SCAN+rVV10": 4.18, "HSE06-D3(BJ)": 4.79}, "band_edges_from_the_vacuum_eV": {"r²SCAN+rVV10": {"highest_filled": -5.92, "lowest_empty": -1.74}, "HSE06-D3(BJ)": {"highest_filled": -6.38, "lowest_empty": -1.58}}, "dipole_e_Å": -0.12}, {"state": "the arriving gas", "is": "a molecule of H₂O₂", "lengths_Å": {"O123–H125": 0.97}, "stiff_vibrations_per_cm": [1327, 1430, 3727, 3729], "bonded_neighbours_Å": {"O123": "H125 0.97, O124 1.45", "H125": "O123 0.97"}, "bader_charges_e": {"O123": -0.61, "H125": 0.61}, "hirshfeld_charges_e": {"O123": -0.16, "H125": 0.16}, "homo_lumo_gap_eV": {"r²SCAN+rVV10": 5.93, "HSE06-D3(BJ)": 7.35}}, {"state": "the path's start", "is": "a minimum", "energy_eV": -0.97, "lengths_Å": {"H125–C113": 2.63, "Mg112–O123": 2.07, "O123–H125": 0.97, "Mg112–C113": 2.42, "Mg112–C114": 2.41, "Mg112–C115": 2.37, "Mg112–C116": 2.35, "Mg112–C117": 2.38}, "bonded_neighbours_Å": {"Mg112": "O98 1.93, O123 2.07, O104 2.15, C116 2.35, C115 2.37, C117 2.38, C114 2.41, C113 2.42", "C113": "H118 1.08, C117 1.42, C114 1.42, Mg112 2.42", "C114": "H119 1.08, C115 1.41, C113 1.42, Mg112 2.41", "C115": "H120 1.08, C114 1.41, C116 1.42, Mg112 2.37", "C116": "H121 1.08, C115 1.42, C117 1.42, Mg112 2.35", "C117": "H122 1.08, C113 1.42, C116 1.42, Mg112 2.38", "O123": "H125 0.97, O124 1.47, Mg112 2.07", "H125": "O123 0.97"}, "hirshfeld_charges_e": {"Mg112": 0.43, "C113": -0.1, "C114": -0.1, "C115": -0.09, "C116": -0.1, "C117": -0.1, "O123": -0.09, "H125": 0.18}, "gap_eV": {"r²SCAN+rVV10": 3.58, "HSE06-D3(BJ)": 4.56}, "dipole_e_Å": 0.02}, {"state": "intermediate 1", "is": "a minimum", "energy_eV": -0.69, "lengths_Å": {"H125–C113": 1.83, "Mg112–O123": 2.09, "O123–H125": 1.02, "Mg112–C113": 3.07, "Mg112–C114": 2.8, "Mg112–C115": 2.31, "Mg112–C116": 2.3, "Mg112–C117": 2.79}}, {"state": "the saddle", "is": "a saddle", "energy_eV": -0.53, "lengths_Å": {"H125–C113": 1.34, "Mg112–O123": 2.01, "O123–H125": 1.31, "Mg112–C113": 3.08, "Mg112–C114": 2.92, "Mg112–C115": 2.45, "Mg112–C116": 2.37, "Mg112–C117": 2.81}, "angles_deg": {"O123–H125–C113": 162, "Mg112–C113–H125": 49, "H125–O123–Mg112": 91, "C113–Mg112–O123": 57, "C114–Mg112–O123": 71, "C115–Mg112–O123": 99, "C116–Mg112–O123": 104, "C117–Mg112–O123": 77}, "imaginary_wavenumber_per_cm": 767, "bonded_neighbours_Å": {"Mg112": "O98 1.86, O123 2.01, O104 2.07, C116 2.37, C115 2.45", "C113": "H118 1.09, H125 1.34, C117 1.44, C114 1.45", "C114": "H119 1.08, C115 1.38, C113 1.45", "C115": "H120 1.08, C114 1.38, C116 1.44, Mg112 2.45", "C116": "H121 1.09, C117 1.39, C115 1.44, Mg112 2.37", "C117": "H122 1.08, C116 1.39, C113 1.44", "O123": "O124 1.46, Mg112 2.01", "H125": "C113 1.34"}, "hirshfeld_charges_e": {"Mg112": 0.48, "C113": -0.09, "C114": -0.05, "C115": -0.07, "C116": -0.09, "C117": -0.04, "O123": -0.13, "H125": 0.07}, "gap_eV": {"r²SCAN+rVV10": 4.5, "HSE06-D3(BJ)": 5.22}, "dipole_e_Å": 0.16}, {"state": "the path's end", "is": "a minimum", "energy_eV": -0.99, "lengths_Å": {"H125–C113": 1.1, "Mg112–O123": 1.95, "O123–H125": 2.46, "Mg112–C113": 3.26, "Mg112–C114": 3.44, "Mg112–C115": 3.05, "Mg112–C116": 2.51, "Mg112–C117": 2.62}, "bonded_neighbours_Å": {"Mg112": "O98 1.87, O123 1.95, O104 2.10, O124 2.13, C116 2.51, C117 2.62", "C113": "H125 1.10, H118 1.10, C114 1.49, C117 1.49", "C114": "H119 1.08, C115 1.35, C113 1.49", "C115": "H120 1.08, C114 1.35, C116 1.46", "C116": "H121 1.09, C117 1.36, C115 1.46, Mg112 2.51", "C117": "H122 1.08, C116 1.36, C113 1.49, Mg112 2.62", "O123": "O124 1.50, Mg112 1.95", "H125": "C113 1.10"}, "hirshfeld_charges_e": {"Mg112": 0.46, "C113": -0.07, "C114": -0.03, "C115": -0.04, "C116": -0.03, "C117": -0.03, "O123": -0.21, "H125": 0.06}, "gap_eV": {"r²SCAN+rVV10": 3.83, "HSE06-D3(BJ)": 5.06}, "dipole_e_Å": 0.4, "other_bonds_since_the_reactants": "Mg112–O124 formed"}, {"state": "the surface after the step", "is": "a minimum", "lengths_Å": {"Mg112–O123": 1.93}, "stiff_vibrations_per_cm": [3679], "bonded_neighbours_Å": {"Mg112": "O98 1.86, O123 1.93, O104 2.08, O124 2.10, O78 2.29", "O123": "O124 1.50, Mg112 1.93"}, "bader_charges_e": {"Mg112": 1.69, "O123": -0.67}, "hirshfeld_charges_e": {"Mg112": 0.54, "O123": -0.23}, "gap_eV": {"r²SCAN+rVV10": 4.78, "HSE06-D3(BJ)": 6.02}, "band_edges_from_the_vacuum_eV": {"r²SCAN+rVV10": {"highest_filled": -6.65, "lowest_empty": -1.88}, "HSE06-D3(BJ)": {"highest_filled": -7.68, "lowest_empty": -1.66}}, "dipole_e_Å": -0.28, "other_bonds_since_the_reactants": "O78–Mg112 and Mg112–O124 formed"}, {"state": "the leaving gas", "is": "a molecule of C₅H₆", "lengths_Å": {"H125–C113": 1.1}, "bonded_neighbours_Å": {"C113": "H125 1.10, H118 1.10, C114 1.50, C117 1.50", "C114": "H119 1.08, C115 1.35, C113 1.50", "C115": "H120 1.08, C114 1.35, C116 1.46", "C116": "H121 1.08, C117 1.35, C115 1.46", "C117": "H122 1.08, C116 1.35, C113 1.50", "H125": "C113 1.10"}, "hirshfeld_charges_e": {"C113": -0.07, "C114": -0.05, "C115": -0.06, "C116": -0.06, "C117": -0.05, "H125": 0.06}, "homo_lumo_gap_eV": {"r²SCAN+rVV10": 4.14, "HSE06-D3(BJ)": 4.99}}]}, "structures": {"about": "Positions in Å of the reacting groups and the atoms that hold them, with the vacuum along +z. The slab is periodic in its plane, so two bonded atoms may be printed a cell apart. The minima and saddles are r²SCAN+rVV10's.", "the path's start": "O98 1.46 11.60 13.74; O104 4.60 11.44 14.11; Mg112 2.73 11.19 15.14; C113 3.19 10.50 17.42; C114 1.78 10.46 17.23; C115 1.50 9.49 16.25; C116 2.73 8.94 15.81; C117 3.77 9.56 16.53; H118 3.72 11.10 18.15; H119 1.05 11.06 17.77; H120 0.52 9.23 15.88; H121 2.85 8.15 15.08; H122 4.83 9.32 16.46; O123 2.95 13.05 16.01; O124 3.64 14.12 15.27; H125 3.42 13.06 16.85; H126 2.84 14.54 14.89", "the saddle": "O98 1.50 11.27 13.87; O104 4.69 11.46 14.09; Mg112 2.87 11.78 15.02; C113 3.15 12.73 17.94; C114 1.86 12.10 17.74; C115 2.05 10.87 17.14; C116 3.47 10.65 17.01; C117 4.13 11.75 17.54; H118 3.34 13.52 18.65; H119 0.90 12.57 17.96; H120 1.27 10.19 16.83; H121 3.93 9.74 16.63; H122 5.20 11.90 17.57; O123 2.95 13.72 15.52; O124 4.26 14.17 15.06; H125 3.11 13.41 16.78; H126 4.04 15.03 14.67", "the path's end": "O98 1.52 11.29 13.85; O104 4.70 11.48 14.09; Mg112 2.86 12.06 14.90; C113 2.92 11.66 18.14; C114 1.54 11.14 17.95; C115 1.53 10.23 16.95; C116 2.89 10.08 16.44; C117 3.72 10.93 17.11; H118 3.31 11.45 19.15; H119 0.68 11.48 18.51; H120 0.67 9.69 16.56; H121 3.18 9.38 15.67; H122 4.79 11.03 16.98; O123 2.35 13.70 15.83; O124 3.72 13.96 15.29; H125 2.97 12.75 18.02; H126 3.60 14.77 14.76"}, "notes_on_the_results": {"doubts": ["Another proposed path, which might be lower, came to nothing in DFT. What stays took another site."]}, "run_times": ["search for the lowest product with the learned potential PET-MAD and D3(BJ), 2 runs (126 to 133 atoms): 575 to 857 s each on 16 vCPUs (AMD EPYC).", "first guesses at the step's saddles with the learned potential PET-MAD and D3(BJ), 2 runs (126 to 133 atoms): 587 to 649 s each on 16 vCPUs (AMD EPYC).", "relaxations with a learned potential, and not DFT, 3 runs (115 to 126 atoms): 29 to 38 s each on one shared H100.", "checks of the proposed structures with the learned potential PET-MAD and D3(BJ), 3 runs (126 to 133 atoms): 72 to 385 s each on 8 vCPUs (AMD EPYC, Intel Xeon).", "search for the step's paths with the learned potential PET-MAD and D3(BJ) (126 atoms): 7,422 s on 16 vCPUs (AMD EPYC).", "searches for saddles and their ends with a learned potential, and not DFT, 3 runs (126 atoms): 21 to 599 s each on one shared H100.", "single points of a molecule or a capped cluster in HSE06-D3(BJ), ωB97M-V, r²SCAN+rVV10, in a triple-zeta basis, in PySCF, 4 runs (23 to 27 atoms): 150 to 500 s each on 16 vCPUs (AMD EPYC, Intel Xeon).", "single points of a molecule or a capped cluster in HSE06-D3(BJ), ωB97M-V, r²SCAN+rVV10, in a triple-zeta basis, in PySCF, 3 runs (4 to 16 atoms): 15 to 98 s each on 8 vCPUs (AMD EPYC)."]}